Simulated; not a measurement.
{"formula": "Ti2Se3", "space_group": "P2_1/m", "property": "Bader charges", "method": {"name": "r²SCAN, with Bader's analysis of the density", "program": "our DFT code", "known_error": "In our tests on over 100 crystals, our DFT code's and VASP's mean charges of an element differed by 0.01 e in the median, and by about 0.3 e at most, in perchlorates, where our DFT code's match a calculation with all the electrons."}, "notes": ["Sites are numbered by element in the order of the structure's list, and are given only where an element's atoms differ by 0.05 e or more.", "A Bader charge is not an oxidation state: in a salt it's usually smaller, and in an alloy it also counts how the atoms share the space.", "Our own script averages the atoms' charges, and gives any maximum of the density on a bond between two like atoms of a non-metal or metalloid to those atoms.", "Electrons between the atoms, as in an electride, count as an atom's unless the density has a maximum there.", "The remaining notes are on the crystal's structure and ground state.", "Without a U, r²SCAN can turn an insulating sulfide or selenide with moments into a metal, as r²SCAN did GaV₄S₈ in our tests, though most such metals had no gap in HSE06 either.", "r²SCAN can give a metal moments that are too large, or that the real one lacks, and can choose the wrong order."], "structure": {"cell": {"a": 6.478, "b": 3.613, "c": 9.156, "beta": 103.5}, "sites": [["Ti", "2e", 0.1261, 0.25, 0.1476], ["Ti", "2e", 0.2902, 0.25, 0.5029], ["Se", "2e", 0.523, 0.25, 0.3177], ["Se", "2e", 0.7478, 0.25, 0.0023], ["Se", "2e", 0.966, 0.25, 0.6577]], "relaxed_in": "r²SCAN", "starting_structure": "a calculated one from the Open Quantum Materials Database"}, "values": {"mean_charges_e": {"Ti": 1.57, "Se": -1.05}, "charges_of_unlike_sites_e": {"Se1": -1.07, "Se2": -0.93, "Se3": -1.14}, "mean_basin_volumes_Å3": {"Ti": 10.3, "Se": 27.8}}, "ground_state": {"method": "r²SCAN", "program": "our DFT code", "energy_above_hull_meV_per_atom": 0, "magnetic_order": "antiferromagnetic"}, "run_times": {"this_property": ["Our DFT code, r²SCAN single point with Bader charges (20 atoms, 216 k-points, spin-polarised): 2.4 min on 16 vCPUs (AMD EPYC)."]}}